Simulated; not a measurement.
{"formula": "MgRhAu", "space_group": "Cm", "property": "electric field gradients and quadrupole couplings", "method": {"name": "r²SCAN", "program": "dft", "known_error": "These runs use's own PAW data, which differ from the ground state's."}, "notes": ["The gradients are for atoms at rest. Vzz is the tensor's principal value of largest size. A coupling is the size of eQVzz/h, for the isotope's tabulated quadrupole moment Q (Stone, IAEA, INDC(NDS)-0833, 2021). A site's number counts its element's sites in the structure's order.", "Spin–orbit coupling is left out, which can move the gradients at and beside Au. In our tests it moved some heavy elements' by next to nothing, and Bi's in Bi₂Se₃ by over half."], "caution": "Some of these results are doubtful; see the notes after them.", "structure": {"cell": {"a": 8.65, "b": 4.053, "c": 5.57, "beta": 104.31}, "sites": [["Mg", "2a", 0, 0, 0], ["Mg", "2a", 0.3176, 0, 0.6465], ["Rh", "2a", 0.328, 0, 0.1388], ["Rh", "2a", 0.6616, 0, 0.8233], ["Au", "2a", 0.6587, 0, 0.3141], ["Au", "2a", 0.9896, 0, 0.5005]], "relaxed_in": "r²SCAN", "starting_structure": "a calculated one from the Open Quantum Materials Database"}, "values": {"sites": {"Mg1": {"Vzz_1e21_V_per_m2": 0.86, "asymmetry": 0.69, "isotope": "25Mg", "quadrupole_coupling_size_MHz": 4.12, "highest_NQR_line_MHz": 1.15}, "Mg2": {"Vzz_1e21_V_per_m2": -0.62, "asymmetry": 0.36, "isotope": "25Mg", "quadrupole_coupling_size_MHz": 2.97, "highest_NQR_line_MHz": 0.869}, "Rh1": {"Vzz_1e21_V_per_m2": -1.21, "asymmetry": 0.81}, "Rh2": {"Vzz_1e21_V_per_m2": -3.88, "asymmetry": 0.32}, "Au1": {"Vzz_1e21_V_per_m2": -10.8, "asymmetry": 0.94, "Vzz_axis": "at 28° to its shortest bond (to Rh)", "isotope": "197Au", "quadrupole_coupling_size_MHz": 143, "highest_NQR_line_MHz": 81.3}, "Au2": {"Vzz_1e21_V_per_m2": 16.4, "asymmetry": 0.02, "Vzz_axis": "at 50° to its shortest bond (to Mg)", "isotope": "197Au", "quadrupole_coupling_size_MHz": 217, "highest_NQR_line_MHz": 108}}}, "ground_state": {"method": "r²SCAN", "program": "dft", "energy_above_hull_meV_per_atom": 76, "magnetic_order": "none"}, "notes_on_the_results": {"notes": ["By Löwdin's projections in the DFT code, Au1's d orbitals hold 9.72 electrons, and dxy + dx²−y² − (dxz + dyz)/2 − dz² is +0.04, with z along the axis of Vzz; Au2's d orbitals hold 9.76 electrons, and dxy + dx²−y² − (dxz + dyz)/2 − dz² is −0.02, with z along the axis of Vzz. These counts move charge from anions to cations, so they compare only between sites with like neighbours, and to about 0.03 electron. A positive imbalance makes Vzz more positive, but uneven p orbitals, which aren't counted, often outweigh it.", "The gradient at Au1 and Au2 is less sure than the known error says. Those of linear gold(I) were 11 to 38% too small, and those of square-planar gold(III) up to 1.9 mm/s off, most of all where the measured one is near zero.", "At Mg1, Mg2, Rh1 and Rh2, a coarser mesh of k-points may change the gradient by up to a quarter, or by 0.04 × 10²¹ V/m² where it is small.", "Where the asymmetry is near 1, Vzz's sign and axis say little."]}, "run_times": {"this_property": ["r²SCAN single point with electric field gradients (6 atoms, 4,500 k-points): 70 s on 16 vCPUs (Intel Xeon).", "r²SCAN single point with electric field gradients on a coarser k-mesh as a check (6 atoms, 2,160 k-points): 2.1 min on 4 vCPUs (Intel Xeon).", "r²SCAN single point (6 atoms, 972 k-points): 61 s on 4 vCPUs (AMD EPYC).", "Together these used 31 vCPU-minutes."]}}